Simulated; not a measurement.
{"formula": "NiMnV4O12", "space_group": "C2", "property": "band gap", "method": {"name": "HSE06, without phonons or spin–orbit coupling", "program": "dft", "known_error": "In our tests on 44 magnetic insulators of 3d metals, HSE06 missed the measured gap, mostly an edge of absorption, by 0.7 eV on average, and was usually too wide."}, "notes": ["The least direct gap is taken within one spin.", "HSE06's band edges were sought on its k-mesh, at points where the ground state's bands lie at or near their edges, and where its own levels pointed to a narrower gap. So a place that symmetry doesn't fix is usually taken from those bands, and is only rough.", "Excitations within a partly filled d shell can absorb light far below this gap.", "Coordinates of k are in the reciprocal axes of the conventional cell.", "The remaining notes are on the crystal's structure and ground state.", "r²SCAN+U can choose the wrong magnetic order, or give one to a crystal that really has none."], "values": {"band_gap_eV": 2.72, "gap_type": "indirect", "valence_top_at": "near k = (0.38, 0, −0.38)", "conduction_bottom_at": "near k = (0.77, 0.01, −0.3)", "least_direct_gap_eV": 2.75, "least_direct_gap_at": "near k = (0.69, 0.02, −0.34)", "sizes_of_the_largest_moments_within_atomic_spheres_μB": {"Mn": 4.12, "Ni": 1.72}}, "structure": {"cell": {"a": 10.02, "b": 8.99, "c": 5.796, "beta": 110.91}, "sites": [["Ni", "2a", 0, -0.001, 0], ["Mn", "2b", 0, 0.828, 0.5], ["V", "4c", 0.2011, 0.3229, 0.9902], ["V", "4c", 0.2045, 0.5039, 0.4973], ["O", "4c", 0.1155, 0.9921, 0.3778], ["O", "4c", 0.1188, 0.8334, 0.9024], ["O", "4c", 0.1359, 0.4074, 0.696], ["O", "4c", 0.143, 0.423, 0.2], ["O", "4c", 0.1433, 0.1503, 0.9696], ["O", "4c", 0.1523, 0.6783, 0.4775]], "relaxed_in": "r²SCAN+U (U = 2.4 eV on Ni, 1.7 eV on Mn and 1 eV on V)", "starting_structure": "a calculated one from the Materials Project"}, "ground_state": {"method": "r²SCAN+U", "program": "dft", "energy_above_hull_meV_per_atom": 1, "band_gap_eV": 1.82, "magnetic_order": "ferromagnetic"}, "notes_on_the_results": {"notes": ["Both edges belong to the majority spin."]}, "run_times": {"this_property": ["HSE06 single point with band energies (18 atoms, 36 k-points, bands at 8 k-points, spin-polarised): 88 s on 16 vCPUs (AMD EPYC)."]}}